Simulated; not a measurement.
{"material": "amorphous Al₅₅Sc₃₅Si₁₀ oxide", "nominal_atomic_percent": {"Al": 21.57, "O": 60.78, "Sc": 13.73, "Si": 3.92}, "how_its_cells_were_made": "The learned potential PET-MAD-S 1.6 cooled 6 melts of about 102 atoms (starting temperature 3100 to 3600 K) at 68 to 80 K/ps, with its pressure corrected to DFT's, to 45% of their starting temperature, and then to 300 K in a few ps. VASP, in r²SCAN+rVV10 without spin, then relaxed each glass's atoms and volume at 0 K. Springs kept the hot anions from pairing. So fast a quench leaves more disorder than a real glass has, and the composition may really crystallise or unmix.", "cell": "Number 3 of 6. One cell's values scatter about the glass's.", "atoms_in_the_cell": {"Al": 22, "O": 62, "Sc": 14, "Si": 4}, "structure": {"method": "A learned potential's quench, last relaxed in r²SCAN+rVV10 by our DFT code.", "cubic_cell_side_angstrom": 10.463, "positions_angstrom": {"Al": [[0.87, 1.12, 4.54], [1.62, 1.69, 9.92], [0.7, 8.47, 5.96], [8.28, 9.02, 5.05], [4.75, 3.2, 10.14], [3.3, 5.27, 3.38], [6.57, 8.47, 0.83], [9.37, 0.01, 0.32], [2.51, 6.54, 6.14], [1.08, 4.09, 5.06], [8.57, 1.83, 2.76], [1.49, 0.78, 7.28], [6.96, 6.75, 9.36], [7.26, 6.69, 3.33], [10.44, 3.61, 7.95], [5.02, 4.63, 5.56], [7.69, 9.19, 8.12], [0.12, 9.55, 2.98], [4.73, 6.06, 1.18], [6.51, 1.29, 0.46], [1.87, 2.76, 2.32], [9.27, 5.03, 2.88]], "O": [[2.29, 4.45, 2.23], [0.6, 6.89, 6.7], [4.95, 8.72, 4.93], [2.78, 3.2, 9.75], [8.28, 1.17, 1.1], [7.88, 5.25, 9.42], [4.61, 10.0, 2.78], [6.53, 4.58, 6.37], [5.05, 1.06, 6.92], [0.82, 9.57, 7.36], [1.11, 8.14, 2.33], [4.75, 1.5, 4.44], [7.54, 5.01, 3.92], [8.14, 10.0, 6.54], [9.97, 8.92, 4.68], [5.44, 7.31, 0.08], [2.29, 8.1, 5.3], [7.7, 2.22, 6.86], [9.0, 2.79, 8.89], [9.22, 4.6, 7.08], [6.8, 2.97, 10.28], [8.68, 10.24, 9.13], [0.26, 7.56, 9.67], [3.77, 6.77, 2.59], [7.95, 7.7, 0.1], [1.65, 10.22, 3.73], [2.2, 5.41, 4.76], [2.62, 0.51, 8.75], [4.78, 4.25, 1.09], [0.32, 4.76, 9.22], [6.35, 5.88, 2.01], [10.2, 5.26, 1.27], [7.11, 10.09, 4.14], [3.91, 3.33, 6.17], [10.0, 4.38, 4.35], [3.34, 6.03, 10.33], [7.62, 2.27, 4.22], [2.92, 6.18, 7.88], [2.56, 1.04, 5.93], [8.93, 6.78, 2.82], [0.66, 0.15, 10.39], [4.74, 4.34, 3.85], [6.46, 8.26, 2.59], [9.41, 9.33, 1.65], [0.05, 1.25, 6.09], [3.2, 1.66, 2.13], [7.33, 7.54, 5.0], [1.34, 3.88, 6.79], [5.97, 9.17, 7.83], [5.88, 1.77, 2.13], [4.86, 1.45, 10.06], [1.52, 2.68, 4.05], [9.97, 0.91, 3.31], [5.0, 3.92, 8.55], [3.46, 8.48, 9.08], [5.42, 6.61, 8.31], [6.27, 10.0, 0.13], [8.5, 3.53, 2.1], [4.36, 6.24, 5.8], [0.69, 1.96, 8.38], [0.88, 2.68, 0.84], [7.98, 7.47, 7.93]], "Sc": [[6.75, 1.06, 5.62], [3.1, 4.11, 7.97], [7.06, 3.73, 8.25], [5.81, 7.52, 6.44], [2.77, 8.51, 3.39], [4.64, 10.35, 8.85], [1.47, 9.07, 9.26], [1.59, 4.79, 0.35], [9.79, 6.34, 8.18], [9.87, 7.4, 1.12], [8.92, 3.86, 0.1], [8.23, 3.92, 5.44], [6.31, 3.95, 2.52], [9.19, 1.14, 7.66]], "Si": [[4.0, 1.73, 5.9], [4.53, 1.19, 2.81], [5.78, 9.23, 3.69], [3.96, 6.9, 9.06]]}}, "density": {"method": "The volume that VASP's r²SCAN+rVV10 gave after the learned potential's quench.", "known_error": "It was 4% from the measured density (root mean square) in 45 oxide glasses and dense films.", "g_per_cm3": 3.37}, "thermal_conductivity": {"method": "Calculated by the harmonic theory of Allen and Feldman, in r²SCAN+rVV10 without spin, by our plane-wave PAW DFT code. That relaxed the cell's atoms again at its volume, to 0.003 eV/Å, and found its force constants by perturbation theory, at 500 eV and Γ. They were interpolated to 4×4×4 wavevectors, with the long-ranged forces of the Born charges. A mode's diffusivity sums its couplings to the others by the heat flux, and we gave that sum's delta function a Gaussian's standard deviation of 1.4 meV, which is four spacings of the lower half of the modes. The modes have Bose–Einstein statistics, and the structure is frozen at every temperature. Anharmonicity, the long free paths of sound waves, any electrons' heat and a film's interfaces are left out.", "known_error": "It usually reads low, and it failed its check on films. For about 55 bulk oxide glasses at room temperature, it gave a median 0.8 of the measured value, and 0.65 to 1.1 for eight in ten. About a quarter of those were measured as diffusivities, which we multiplied by our own heat capacities. For 19 oxide and nitride films the median was 0.8 too, but that range was 0.5 to 1.6, and it predicted the changes between one laboratory's films no better than assuming none. In–Zn and In–Ga–Zn oxides read 0.45 to 0.75, and no oxide of Hf or Zr could be checked. Other temperatures are nearly unchecked, and the cold values can be much lower still, as Si₃N₄'s was at 100 K.", "at_300_k_w_per_m_k": 1.34, "along_x_y_and_z_at_300_k_w_per_m_k": [1.28, 1.3, 1.43], "by_temperature_w_per_m_k": {"100 K": 0.548, "150 K": 0.845, "200 K": 1.06, "250 K": 1.22, "300 K": 1.34, "400 K": 1.48, "500 K": 1.56, "600 K": 1.61}}, "dielectric_response": {"method": "Perturbation theory in r²SCAN+rVV10 by our DFT code, on a shifted 2×2×2 mesh, with the ions' part from the harmonic modes at Γ. One soft mode can dominate that part in a cell.", "known_error": "These weren't themselves checked against measurements. In 356 oxide cells both constants were a median 2% above those of a method in VASP, whose static constant erred by about 25% against measured oxides. That one was 1.6 to 1.8 times too high for five of nine films with much La or Zr, and only 0.4 to 0.6 of the four highest measured constants, those of Nb₂O₅, SrTa₂O₆, LaLuO₃ and a bismuth borate.", "electronic_dielectric_constant": 3.32, "static_dielectric_constant": 12.4, "mean_born_charges_e": {"Al": 2.82, "O": -2.03, "Sc": 3.58, "Si": 3.39}}, "run_times": ["r²SCAN+rVV10 relaxation, perturbation theory with a field and Allen–Feldman sums in our DFT code (102 atoms): 397 s on 16 vCPUs (AMD EPYC)."]}